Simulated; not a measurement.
{"formula": "Dy2O3", "space_group": "Ia-3", "property": "a dopant's or impurity's charge states, levels and formation energy", "of": {"defect": "As on O's site"}, "series": ["Guests on O's site in Dy2O3 (Ia-3)", "As on O's site in different crystals"], "results": {"r²SCAN": {"method": {"name": "r²SCAN supercell at one k-point, searched from several starting structures in PBEsol, corrected for its size, and set against HSE06's band edges, with the energies of the states that are stable or nearly so from a larger supercell of 160 atoms", "program": "VASP 6.6.1 for the supercells and the alignment of the band edges, and our DFT code for the host's permittivities, gap in HSE06 and competing phases, with our own scripts for the search, the relaxations and the size correction", "known_error": "As it's run here, 23 levels of single acceptors were 0.20 eV from measured ones on average, or 48% of their mean depth, and mostly too deep. It gave no value for 1 more, which may be the harder ones. The tests of the method as it's run here weren't blind: the calculation, and our rules for which values count, were refined after results on those cases had been seen, though nothing was fitted to them. With earlier builds and no larger supercell, a blind test missed our pass mark on 15 acceptors, whose depths were 0.20 eV from measured ones on average (75% of the mean depth), and mostly too large. Formation energies were checked only for 8 interstitial 3d metals in Si, and were 0.43 eV (16%) from measured ones on average, and mostly too low.", "formation_energies": "They are VASP's, all lowered by 0.35 eV, which is our DFT code's difference from it on single points at a charge of +1, each with its own elements. That is because VASP's PAW files here are lighter. For these runs in our DFT code, VASP's structures were stretched evenly by 0.67% in length, to its own lattice for this crystal. At a charge of +7 the shifted energy still lies about 0.18 eV above our DFT code's. The codes' difference can change with the guest's valence and bonds, so at another charge most of that shift may not apply."}, "values": {"host_band_gap_in_HSE06_eV": 5.45, "stable_charges": [7, 5, 3, 1, -1], "further_charges_may_be_stable": true, "transition_levels": [{"charges": "+7/+5", "above_valence_band_eV": 0.1, "below_conduction_band_eV": 5.35}, {"charges": "+5/+3", "below_conduction_band_eV": 3.63}, {"charges": "+3/+1", "above_valence_band_eV": 2.03, "below_conduction_band_eV": 3.42}, {"charges": "+1/-1", "above_valence_band_eV": 3.41, "below_conduction_band_eV": 2.04}], "formation_energy_with_fermi_level_at_valence_band_top_eV": {"+7": -7.59, "+6": -6.59, "+5": -7.39, "+4": -5.19, "+3": -3.74, "+2": -1.52, "+1": 0.33, "0": 3.76, "-1": 7.16}, "formation_energy_with_fermi_level_in_mid_gap_eV": 3.05, "growth_for_these_energies": {"favours_the_defect": "most", "chemical_potentials_from_elements_at_0_K_eV": {"As": 0.0, "O": -3.94}, "in_equilibrium_with": ["elemental As", "solid DyAs from the Materials Project"]}}, "bader_charges": {"method": "Bader's partition of r²SCAN's density in our DFT code, on VASP's structures and spins, in units of e. They are usually much smaller than formal charges. For these runs in our DFT code, VASP's structures were stretched evenly by 0.67% in length, to its own lattice for this crystal.", "by_the_cell's_charge": {"+7": {"guest": 2.69, "atom_that_it_replaces": -1.44, "nearest_neighbours": [{"element": "O", "count": 5, "mean_charge": -1.31, "in_the_perfect_crystal": -1.44}]}, "+5": {"guest": 1.6, "atom_that_it_replaces": -1.44, "nearest_neighbours": [{"element": "O", "count": 3, "mean_charge": -1.32, "in_the_perfect_crystal": -1.44}]}, "+3": {"guest": 0.45, "atom_that_it_replaces": -1.44, "nearest_neighbours": [{"element": "O", "count": 2, "mean_charge": -1.32, "in_the_perfect_crystal": -1.44}]}, "+1": {"guest": -0.67, "atom_that_it_replaces": -1.44, "nearest_neighbours": [{"element": "O", "count": 1, "mean_charge": -1.31, "in_the_perfect_crystal": -1.44}]}, "−1": {"guest": -1.61, "atom_that_it_replaces": -1.44, "nearest_neighbours": [{"element": "Dy", "count": 4, "mean_charge": 2.03, "in_the_perfect_crystal": 2.16}, {"element": "O", "count": 2, "mean_charge": -1.43, "in_the_perfect_crystal": -1.44}]}}}, "second_code": {"method": "Our DFT code repeated the stable states in r²SCAN as single points on VASP's structures and spins, with its own PAW files and its own energies of the elements. It then searched each for a lower electronic state, with the spin free and the atoms held. The structures, the band edges, any change in a larger supercell and any hydrogen-like estimate are taken from the first calculation, so those aren't checked. For these runs in our DFT code, VASP's structures were stretched evenly by 0.67% in length, to its own lattice for this crystal.", "levels_above_valence_band": {"(+7/+5)": {"VASP_eV": 0.1, "dft_eV": 0.16, "difference_as_percent_of_the_gap": 1.1}, "(+5/+3)": {"dft_eV": 1.85, "difference_as_percent_of_the_gap": 0.6}, "(+3/+1)": {"VASP_eV": 2.03, "dft_eV": 2.03, "difference_as_percent_of_the_gap": 0.0}, "(+1/−1)": {"VASP_eV": 3.41, "dft_eV": 3.34, "difference_as_percent_of_the_gap": -1.3}}, "formation_energy_from_the_elements_in_mid_gap": {"VASP_eV": 7.34, "dft_eV": 6.99, "difference_as_percent": -4.8}, "search_by_charge": {"+7": "It found no state more than 0.05 eV lower.", "+5": "It found no state more than 0.05 eV lower.", "+3": "It found no state more than 0.05 eV lower.", "+1": "It found no state more than 0.05 eV lower.", "−1": "It found no state more than 0.05 eV lower."}}, "g0w0": {"method": "Our DFT code ran G₀W₀ from r²SCAN, without spin–orbit coupling, on the host's own cell, with a k-mesh of 2×2×2, and on the defect's closed shells, with the supercell's 80 sites and one k-point. A closed shell's quasiparticle gives the level with the atoms held, and our own code corrects that for the cell's size, taking its charge as a point. VASP's energy of the relaxation that follows is added where an electron leaves, and subtracted where one arrives. A level that takes several electrons at once is the mean of its steps. These levels weren't converged in the cell's size or checked against measurements, and a d or f level can depend strongly on the functional from which G₀W₀ starts.", "host's_gap_eV": 5.9, "levels": {"(+5/+3)": {"r²SCAN's_level_as_percent_of_HSE06's_gap": 33, "G₀W₀'s_level_above_its_valence_band_eV": 1.96, "as_percent_of_its_gap": 33, "steps": [{"from_charge": 5, "to_charge": 4, "G₀W₀'s_level_with_the_atoms_held_eV": 3.9, "change_in_a_larger_supercell_eV": -0.12}, {"from_charge": 3, "to_charge": 4, "G₀W₀'s_level_with_the_atoms_held_eV": 0.61, "change_in_a_larger_supercell_eV": -0.11}]}, "(+3/+1)": {"r²SCAN's_level_as_percent_of_HSE06's_gap": 37, "G₀W₀'s_level_above_its_valence_band_eV": 2.2, "as_percent_of_its_gap": 37, "steps": [{"from_charge": 3, "to_charge": 2, "G₀W₀'s_level_with_the_atoms_held_eV": 4.58, "change_in_a_larger_supercell_eV": -0.06}, {"from_charge": 1, "to_charge": 2, "G₀W₀'s_level_with_the_atoms_held_eV": 1.19, "r²SCAN's_relaxation_energy_eV": 0.83, "change_in_a_larger_supercell_eV": -0.07}]}, "(+1/−1)": {"r²SCAN's_level_as_percent_of_HSE06's_gap": 63, "G₀W₀'s_level_above_its_valence_band_eV": 3.63, "as_percent_of_its_gap": 62, "steps": [{"from_charge": 1, "to_charge": 0, "G₀W₀'s_level_with_the_atoms_held_eV": 5.14, "r²SCAN's_relaxation_energy_eV": 1.43, "change_in_a_larger_supercell_eV": -0.03}, {"from_charge": -1, "to_charge": 0, "G₀W₀'s_level_with_the_atoms_held_eV": 2.6, "r²SCAN's_relaxation_energy_eV": 0.97, "change_in_a_larger_supercell_eV": 0.01}]}}}}, "HSE06": {"method": {"name": "HSE06 supercell at one k-point, with the atoms relaxed from where r²SCAN left them after a search in PBEsol, and corrected for its size, with r²SCAN's changes of energy in a larger supercell of 160 atoms", "program": "Our DFT code, after the semilocal runs in VASP 6.6.1, with our own scripts for the search, the relaxations and the size correction", "known_error": "As it's run here, 22 levels of single acceptors were 0.12 eV from measured ones on average, or 29% of their mean depth. It gave no value for 2 more, which may be the harder ones. The tests of the method as it's run here weren't blind: the calculation, and our rules for which values count, were refined after results on those cases had been seen, though nothing was fitted to them."}, "values": {"host_band_gap_eV": 5.46, "stable_charges": [7, 5, 3, 1, -1], "further_charges_may_be_stable": true, "transition_levels": [{"charges": "+7/+5", "above_valence_band_eV": 0.2, "below_conduction_band_eV": 5.26}, {"charges": "+5/+3", "below_conduction_band_eV": 3.6}, {"charges": "+3/+1", "above_valence_band_eV": 2.04, "below_conduction_band_eV": 3.42}, {"charges": "+1/-1", "above_valence_band_eV": 3.42, "below_conduction_band_eV": 2.04}]}}, "DD-RSH-CAM": {"method": {"name": "DD-RSH-CAM supercell at one k-point, with the atoms relaxed from where r²SCAN left them after a search in PBEsol, and corrected for its size, with r²SCAN's changes of energy in a larger supercell of 160 atoms", "program": "Our DFT code, after the semilocal runs in VASP 6.6.1, with our own scripts for the search, the relaxations and the size correction", "known_error": "As it's run here, 20 levels of single acceptors were 0.53 eV from measured ones on average, or 122% of their mean depth, and mostly too deep. We count that as a miss. It gave no value for 4 more, which may be the harder ones. The tests of the method as it's run here weren't blind: the calculation, and our rules for which values count, were refined after results on those cases had been seen, though nothing was fitted to them."}, "values": {"host_band_gap_eV": 6.73, "stable_charges": [7, 5, 3, 1, -1], "further_charges_may_be_stable": true, "transition_levels": [{"charges": "+7/+5", "above_valence_band_eV": 1.24, "below_conduction_band_eV": 5.49}, {"charges": "+5/+3", "above_valence_band_eV": 2.89, "below_conduction_band_eV": 3.84}, {"charges": "+3/+1", "above_valence_band_eV": 3.0, "below_conduction_band_eV": 3.72}, {"charges": "+1/-1", "above_valence_band_eV": 4.38, "below_conduction_band_eV": 2.35}]}}}, "formation_energy_from_the_elements_in_mid_gap": {"about": "The guest comes from its element at 0 K, and any atom that it replaces returns to its own, so no compound limits their chemical potentials. The Fermi level is in the middle of HSE06's gap, and each method has its own lowest charge there. The elements have r²SCAN's structures and magnetic orders in each method, but for weak moments and moves worth under 0.05 eV, and any change that r²SCAN found in a larger supercell is added in each. Unless it's noted otherwise, the r²SCAN and rev-vdW-DF2 values are VASP's, shifted by our DFT code's difference from it on single points in r²SCAN. The HSE06 value comes from the same code and supercells as its levels, with no dispersion forces. The rev-vdW-DF2 value comes from single points in VASP on r²SCAN's structures and spins, at each charge within 0.5 eV of the lowest in r²SCAN. HSE06's and rev-vdW-DF2's formation energies haven't been checked against measurements. The shift of VASP's values is 0.35 eV downwards.", "r²SCAN": {"program": "VASP, shifted towards our DFT code", "charge": 1, "energy_eV": 6.99}, "HSE06": {"no_value": "It isn't settled in this method."}, "rev-vdW-DF2": {"program": "VASP, shifted towards our DFT code", "charge": 1, "energy_eV": 6.92}, "agreement": {"on_the_sign": "they agree", "spread_eV": 0.07, "spread_as_percent_of_the_mean_size": 1}}, "explaining_quantities": {"about": "These are for the first supercell, and the charges that came out stable, except those whose energy is only an estimate. Each functional relaxes from the last one's structure, and stops once it's predicted to gain under 8 meV more (16 in r²SCAN, after its first step), so distances may be a few hundredths of an Å off its own minimum, or still the last one's. One k-point can split bonds that should be equal, by as much as 6% for a soft centre in a narrow gap, and so a splitting of that size doesn't show a real distortion. A guest's move off its site may be false too. Orbitals are Kohn–Sham ones at the supercell's one k-point, which misses the band edges, and count from that functional's own valence-band top with no correction for the cell's charge, so they aren't transition levels. The nearest atoms needn't all be bonded.", "host_band_edges_on_r²SCAN's_structure_with_the_mean_potentials_aligned": {"r²SCAN": {"valence_band_top_eV": 0.0, "conduction_band_bottom_eV": 4.52}, "HSE06": {"valence_band_top_eV": -0.75, "conduction_band_bottom_eV": 4.7}}, "host_static_permittivity_in_r²SCAN_principal_values": [12.7, 12.7, 12.7], "r²SCAN": {"moments_and_shares": "within VASP's atomic spheres", "nearest_atoms_of_the_replaced_atom_Å": {"Dy": [2.25, 2.26, 2.28, 2.34]}, "by_charge": {"+7": {"nearest_atoms_Å": {"O": [1.79, 1.96]}, "guest_off_its_site_Å": 2.26, "largest_move_of_a_host_atom_Å": 2.51, "the_cell's_moment_μB": 0, "highest_filled_orbital": {"eV": -0.06, "percent_on_the_guest": 0}, "lowest_empty_orbital": {"eV": 3.41, "percent_on_the_guest": 17}}, "+5": {"nearest_atoms_Å": {"O": [2.63]}, "guest_off_its_site_Å": 2.23, "largest_move_of_a_host_atom_Å": 0.76, "the_cell's_moment_μB": 0, "highest_filled_orbital": {"eV": -0.08, "percent_on_the_guest": 1}, "lowest_empty_orbital": {"eV": 3.65, "percent_on_the_guest": 7}}, "+3": {"nearest_atoms_Å": {"O": [2.68, 2.68]}, "guest_off_its_site_Å": 2.18, "largest_move_of_a_host_atom_Å": 0.36, "the_cell's_moment_μB": 0, "highest_filled_orbital": {"eV": 1.22, "percent_on_the_guest": 32}, "lowest_empty_orbital": {"eV": 3.9, "percent_on_the_guest": 5}}, "+1": {"nearest_atoms_Å": {"O": [1.92], "Dy": [2.63, 2.78, 2.82]}, "guest_off_its_site_Å": 1.36, "largest_move_of_a_host_atom_Å": 0.44, "the_cell's_moment_μB": 0, "highest_filled_orbital": {"eV": 1.28, "percent_on_the_guest": 36}, "lowest_empty_orbital": {"eV": 3.76, "percent_on_the_guest": 23}}, "-1": {"nearest_atoms_Å": {"Dy": [2.54, 2.58, 2.61, 2.91], "O": [2.79, 3.07, 3.16]}, "guest_off_its_site_Å": 0.68, "largest_move_of_a_host_atom_Å": 0.42, "the_cell's_moment_μB": 0, "highest_filled_orbital": {"eV": 2.14, "percent_on_the_guest": 33}, "lowest_empty_orbital": {"eV": 4.89, "percent_on_the_guest": 1}}}}, "HSE06": {"moments_and_shares": "Hirshfeld's and Voronoi's, in our DFT code", "nearest_atoms_of_the_replaced_atom_Å": {"Dy": [2.25, 2.26, 2.28, 2.34]}, "by_charge": {"+7": {"nearest_atoms_Å": {"O": [1.72, 1.72, 1.77, 1.94]}, "guest_off_its_site_Å": 2.25, "largest_move_of_a_host_atom_Å": 2.51, "the_cell's_moment_μB": 0, "highest_filled_orbital": {"eV": -0.06, "percent_on_the_guest": 0}, "lowest_empty_orbital": {"eV": 4.66, "percent_on_the_guest": 7}}, "+5": {"nearest_atoms_Å": {"O": [1.76, 2.63]}, "guest_off_its_site_Å": 2.25, "largest_move_of_a_host_atom_Å": 0.78, "the_cell's_moment_μB": 0, "highest_filled_orbital": {"eV": -0.07, "percent_on_the_guest": 3}, "lowest_empty_orbital": {"eV": 4.66, "percent_on_the_guest": 7}}, "+3": {"nearest_atoms_Å": {"O": [1.83, 2.68, 2.68]}, "guest_off_its_site_Å": 2.19, "largest_move_of_a_host_atom_Å": 0.36, "the_cell's_moment_μB": 0, "highest_filled_orbital": {"eV": 1.5, "percent_on_the_guest": 42}, "lowest_empty_orbital": {"eV": 4.83, "percent_on_the_guest": 6}}, "+1": {"nearest_atoms_Å": {"O": [1.89], "Dy": [2.63, 2.78, 2.81]}, "guest_off_its_site_Å": 1.38, "largest_move_of_a_host_atom_Å": 0.43, "the_cell's_moment_μB": 0, "highest_filled_orbital": {"eV": 1.59, "percent_on_the_guest": 50}, "lowest_empty_orbital": {"eV": 4.88, "percent_on_the_guest": 31}}, "-1": {"nearest_atoms_Å": {"Dy": [2.55, 2.58, 2.61, 2.93], "O": [2.74, 3.05, 3.13]}, "guest_off_its_site_Å": 0.72, "largest_move_of_a_host_atom_Å": 0.42, "the_cell's_moment_μB": 0, "highest_filled_orbital": {"eV": 2.53, "percent_on_the_guest": 48}, "lowest_empty_orbital": {"eV": 5.86, "percent_on_the_guest": 1}}}}, "DD-RSH-CAM": {"moments_and_shares": "Hirshfeld's and Voronoi's, in our DFT code", "nearest_atoms_of_the_replaced_atom_Å": {"Dy": [2.25, 2.26, 2.28, 2.34]}, "by_charge": {"+7": {"nearest_atoms_Å": {"O": [1.76, 1.92]}, "guest_off_its_site_Å": 2.25, "largest_move_of_a_host_atom_Å": 2.51, "the_cell's_moment_μB": 0, "highest_filled_orbital": {"eV": -0.05, "percent_on_the_guest": 0}, "lowest_empty_orbital": {"eV": 6.01, "percent_on_the_guest": 4}}, "+5": {"nearest_atoms_Å": {"O": [2.64]}, "guest_off_its_site_Å": 2.25, "largest_move_of_a_host_atom_Å": 0.81, "the_cell's_moment_μB": 0, "highest_filled_orbital": {"eV": -0.02, "percent_on_the_guest": 9}, "lowest_empty_orbital": {"eV": 5.95, "percent_on_the_guest": 6}}, "+3": {"nearest_atoms_Å": {"O": [2.7, 2.7]}, "guest_off_its_site_Å": 2.2, "largest_move_of_a_host_atom_Å": 0.36, "the_cell's_moment_μB": 0, "highest_filled_orbital": {"eV": 1.89, "percent_on_the_guest": 45}, "lowest_empty_orbital": {"eV": 6.13, "percent_on_the_guest": 6}}, "+1": {"nearest_atoms_Å": {"Dy": [2.62, 2.79, 2.82]}, "guest_off_its_site_Å": 1.4, "largest_move_of_a_host_atom_Å": 0.43, "the_cell's_moment_μB": 0, "highest_filled_orbital": {"eV": 1.96, "percent_on_the_guest": 53}, "lowest_empty_orbital": {"eV": 6.31, "percent_on_the_guest": 30}}, "-1": {"nearest_atoms_Å": {"Dy": [2.54, 2.58, 2.61, 2.95], "O": [2.73, 3.06, 3.12]}, "guest_off_its_site_Å": 0.73, "largest_move_of_a_host_atom_Å": 0.42, "the_cell's_moment_μB": 0, "highest_filled_orbital": {"eV": 2.91, "percent_on_the_guest": 50}, "lowest_empty_orbital": {"eV": 7.17, "percent_on_the_guest": 1}}}}}, "structure": {"host": {"relaxed_in": "r²SCAN", "relaxed_by": "VASP 6.6.1", "cell": {"a": 10.599}, "sites": [["Dy", "8a", 0, 0, 0], ["Dy", "24d", 0.2823, 0, 0.25], ["O", "48e", 0.0986, 0.1412, 0.6295]], "starting_structure": "a calculated one from the Materials Project"}, "defect_in_r²SCAN": {"supercell_vectors_Å": [[0.0, 0.0, -10.599], [0.0, 10.599, 0.0], [10.599, 0.0, 0.0]], "the_16_nearest_atoms_from_the_guest_by_charge_Å": {"+7": [["O", 0.73, -0.93, 1.28], ["O", -1.39, -0.65, -0.84], ["O", 0.93, 1.31, -0.7], ["O", -1.0, 1.04, 1.06], ["O", 0.97, -1.15, -1.26], ["Dy", -0.14, -2.85, -0.19], ["Dy", -0.13, 0.12, -2.92], ["Dy", 2.89, -0.25, -0.56], ["Dy", -0.19, 0.19, 3.13], ["Dy", -0.15, 3.14, 0.38], ["Dy", -3.26, 0.24, 0.19], ["O", 3.81, -0.87, 1.27], ["O", -1.15, -3.68, 1.47], ["O", -1.63, 1.52, -3.58], ["O", -1.65, -3.69, -1.44], ["O", 3.9, 1.46, -1.08]], "+5": [["O", -1.12, 0.81, 1.12], ["O", 0.71, -1.2, 1.11], ["O", -1.12, -1.06, -0.9], ["O", 1.72, 1.31, 1.5], ["O", 1.71, -1.41, -1.43], ["Dy", 2.8, -0.14, 0.12], ["Dy", 0.3, -0.28, -2.86], ["Dy", 0.27, 2.85, 0.54], ["Dy", 0.25, -3.01, -0.27], ["Dy", 0.29, 0.0, 3.03], ["Dy", -3.04, -0.12, 0.11], ["O", -0.71, 3.65, -1.2], ["O", -1.2, 1.19, -3.56], ["O", -3.64, 1.26, -1.51], ["O", -1.22, -1.41, 3.81], ["O", -0.76, -3.94, 1.4]], "+3": [["O", -1.16, 0.93, 1.12], ["O", -1.15, -1.05, -1.01], ["O", 1.76, 1.2, 1.62], ["O", 1.75, -1.48, -1.4], ["Dy", 2.77, -0.34, 0.3], ["Dy", 0.32, -0.32, -2.79], ["Dy", 0.29, 2.76, 0.6], ["Dy", 0.4, -0.29, 2.89], ["Dy", 0.39, -2.91, -0.06], ["O", 1.59, -1.93, 1.6], ["Dy", -2.98, -0.17, 0.17], ["O", -0.68, 3.64, -1.11], ["O", -1.17, 1.14, -3.56], ["O", -3.62, 1.21, -1.45], ["O", -3.5, -1.56, 1.81], ["Dy", -2.37, 2.15, 2.85]], "+1": [["O", -1.22, 1.3, 0.73], ["Dy", -0.27, 0.28, 2.6], ["Dy", -0.36, -2.59, -0.96], ["Dy", 2.64, 0.04, -0.99], ["O", 1.19, -1.4, -2.19], ["Dy", -0.1, 2.85, -0.86], ["O", 1.48, 1.59, -2.07], ["O", -1.89, -1.17, -2.05], ["Dy", -2.88, 0.47, -0.86], ["Dy", -0.21, 0.2, -3.1], ["O", -1.57, 1.81, -2.27], ["Dy", 2.12, -2.46, 1.85], ["O", -1.63, -1.42, 3.07], ["O", 1.3, -1.07, 3.41], ["O", 1.17, 1.9, 3.08], ["O", 3.6, -1.32, 0.62]], "-1": [["Dy", -0.85, 0.79, 2.26], ["Dy", 2.18, 0.4, -1.32], ["Dy", -0.7, -2.16, -1.29], ["O", -1.94, 1.94, 0.49], ["Dy", 1.56, -1.94, 1.51], ["O", 0.71, -1.04, -2.8], ["O", 0.94, 1.96, -2.29], ["O", -2.29, -0.73, -2.25], ["Dy", -0.61, 3.1, -0.96], ["O", 0.75, -0.6, 3.2], ["O", 3.24, -0.97, 0.35], ["O", 0.8, -3.38, -0.07], ["Dy", -0.68, 0.6, -3.36], ["Dy", -3.27, 0.92, -1.0], ["O", -2.15, -0.97, 2.82], ["O", 3.16, 1.92, -0.08]]}}}, "notes": {"on all the methods": ["Charges from +7 to −1 were calculated, in a supercell of 80 atoms whose images lie 10.6 Å apart. There, at one mean-value k-point, away from Γ, VASP relaxed 174 defect structures with PBEsol, and then, with r²SCAN, the best at each charge that the defect held. A relaxation stops, often at its first step in the second functional, once it is predicted to gain under 4 meV more in the first or 8 meV in the second (16 after its first step), and that gain is counted. One that runs out of steps may have up to 50 meV left. The size correction (after Kumagai and Oba) uses a static permittivity of 12.7. Of the structures in PBEsol, 80 began from random distortions, at charges of +7, +5, +4, +3, +2, +1, 0 and −1, and ten of these came to no usable end. Where PBEsol left other forms near the best there, the lowest few were relaxed in r²SCAN too. Last, 14 in PBEsol began from the best structure of a nearby charge. That stage found no clearly lower state that is counted. Since the first supercell's size can decide between close structures, one more of them, at a charge of +3, was relaxed in r²SCAN in a larger one too. No clearly lower state came of that.", "At a charge of +3, +5 and +7 it has moved so far that it is really an interstitial beside a vacancy.", "Only the nearest neighbours are listed, so longer bonds may be left out.", "Every value leaves out spin–orbit coupling, which in r²SCAN narrows the host's gap by 0.02 eV (0%).", "The host was relaxed with its symmetry kept. On a coarser k-mesh that both codes took, VASP's gap with the supercell's PAW files differs from our DFT code's in HSE06 by +0.041 eV (+0.7%), and in DD-RSH-CAM by +0.044 eV (+0.7%). The conduction-band bottom is set by our DFT code's gap, so depths below it from VASP's cells would change by as much against VASP's own.", "DD-RSH-CAM's share of exact exchange comes from the electronic permittivity in r²SCAN, and wasn't made self-consistent. Fitted to the screening in the random-phase approximation on r²SCAN's bands, its inverse range is 1.41 Å⁻¹.", "The search can still miss a lower structure. In 91 settled defects of a random sample, twelve further random starting structures at each charge that they held lowered the least energy at some Fermi level by over 0.1 eV in 11, in r²SCAN's first supercell. The median of those falls was 0.4 eV (17% of the gap), and the largest 1.9 eV. Counting unstable charges too, 27 of 424 states fell by over 0.1 eV. This record's values include no such further random structures.", "Our DFT code ran the hybrids, and any G₀W₀, on VASP's lattice, where its own r²SCAN has this crystal under a pressure of 3.3 GPa. ", "To scale any error here, 0.1 eV is 1.8% of this crystal's gap in HSE06. The tests and other runs of ours that the methods' notes cite mostly used earlier builds of the programs."], "on r²SCAN": ["Aligned by the mean electrostatic potential, HSE06's valence-band top lies 0.75 eV below r²SCAN's, and its conduction-band bottom 0.18 eV above r²SCAN's, whose gap is 4.52 eV with the supercell's settings. The 4f electrons of Dy are held in the core, so any band edge, level or trapping that they would bring is left out. Unless it is said below, a deep level stays put while those edges move, so its depth changes by that edge's shift.", "With r²SCAN, VASP also relaxed the states that are stable or nearly so in a larger supercell, of 160 atoms whose images lie 15.0 Å apart, and corrected them likewise. That changed their energies by +0.78 eV at +7, +0.29 eV at +6, +0.34 eV at +5, +0.21 eV at +4, +0.10 eV at +3, +0.04 eV at +2, −0.03 eV at +1, −0.07 eV at 0 and −0.06 eV at −1. The results include those changes, while the structures and the relaxation that follows a capture are the first cell's. Any other charge takes the change of the nearest one that was repeated. Counting from the valence-band top, the first cell alone gave (+7/+5) at 0.32 eV; (+5/+3) at 1.94 eV; (+3/+1) at 2.10 eV; (+1/−1) at 3.43 eV. A still larger cell might move (+7/+5) and (+5/+3) by up to as much again, either way.", "The level (+7/+5) takes more than one electron at once (negative U), and there the charge +6 lies 0.90 eV higher. The level (+5/+3) takes more than one electron at once (negative U), and there the charge +4 lies 0.37 eV higher. The level (+3/+1) takes more than one electron at once (negative U), and there the charge +2 lies 0.19 eV higher. The level (+1/−1) takes more than one electron at once, but there the charge 0 lies 0.02 eV higher, so near that a negative U isn't shown.", "At a charge of −1, it has 4 Dy at 2.54 to 2.91 Å and 2 O at 2.79 to 3.07 Å, where O had 4 Dy at 2.25 to 2.34 Å and 1 O at 2.92 Å, and lies 0.7 Å off the site. At a charge of +1, it has 1 O at 1.92 Å, where O had 4 Dy at 2.25 to 2.34 Å (of which 4 Dy are now 2.63 to 3.74 Å away), and lies 1.4 Å off the site.", "At a charge of −1 the defect can capture a hole from the valence-band top, which frees 3.40 eV. Of that relaxation, 0.30 eV is the correction for the cell's size, mostly for the ions' polarisation beyond it. The motion and its forces are only those within the cell. By the forces that set off that motion, the phonons' mean energy is 49 meV, and so the Huang–Rhys factor is 20. That makes the band 0.51 eV wide at half its height in the cold, and 0.60 eV at 300 K. The two states' parabolas cross 1.5 eV up, which is the classical barrier to capture without light. Any error in HSE06's gap passes into these energies. This capture is at the level (0/−1), 3.40 eV above the valence-band top and 2.05 eV below the conduction-band bottom. That isn't among the levels above, since the state at a charge of 0 misses being stable by 0.02 eV where it comes nearest. In that state, with one unpaired electron and 60% of the atoms' spin on one As and one O, it has 1 O at 2.37 Å and 3 Dy at 2.56 to 2.70 Å, where O had 4 Dy at 2.25 to 2.34 Å (of which 1 Dy is now 3.27 Å away), and lies 1.0 Å off the site. Stiff modes rule the phonons' mean energy, so the Huang–Rhys factor is a lower bound. The hole is taken from its band's edge, though by this method it first traps itself in this crystal, by 0.48 eV, which would lower the zero-phonon line by as much. In our tests of an earlier version of this method in GaN, emission peaks were 0.15 to 0.9 eV too low, or 4 to 26% of its gap.", "That near the valence-band top, and at so high a charge, (+7/+5) may not lie in the gap at all, given the error of the correction for the cell's size. At a charge of +7 the correction for the cell's size is 6.6 eV. It takes the charge as a point, and hasn't been tested here at so high a charge, so what rests on that state is less sure than usual.", "O₂ is taken as no richer than at 1000 K and 1 bar, and all else is at 0 K. With the Fermi level less than 1.48 eV above the valence-band top its energy is below zero, so it would form until it had pushed the Fermi level back.", "The size correction reaches 6.6 eV in the first supercell, so the energy at a charge of +7, +6, +5, +4 and +3 is less sure. The level (+7/+5) lies inside r²SCAN's own valence band, and would leave the gap if it moved with that edge to HSE06's. By this method, the last hole at a charge of +7 is bound hardly more deeply, if at all, than one that traps itself in the perfect crystal, which gains 0.48 eV with its self-interaction avoided. So it may belong or pass to the host, and that charge may not be stable. HSE06 often makes so wide a gap too narrow, by a few tenths of an eV or, in the widest, by over 2 eV, so levels may lie further from one edge or both than is given, and one just inside the true gap may be missed. The edges' error also passes into the formation energies of charged states, and of those with a shallow or localised carrier.", "The chemical potentials rest on energies at 0 K in r²SCAN, by our DFT code, of the elements, the host and any competing phases, each relaxed within its symmetry and searched for lower magnetic states in small cells. Those phases were picked from lists of known and predicted crystals by earlier calculations and learned potentials' estimates, so one may have been missed. Unmeasured cells that seem to be only the host with a little of the guest weren't counted.", "In our DFT code's runs too the 4f electrons of Dy were held in the core, which can put a potential that is counted from the metal some tenths of an eV off."], "on HSE06": ["Our DFT code then relaxed the perfect cell and nine of the defect's structures in HSE06, on the same lattice. The perfect cell's atoms hardly moved. The valence-band top and the gap of 5.46 eV are HSE06's by our DFT code for the crystal's own cell, whose atoms were relaxed likewise, but on a k-mesh and with its symmetry kept. That widened the gap by 0.01 eV. The 4f electrons of Dy are held in the core, so any band edge, level or trapping that they would bring is left out.", "At each structure's end our DFT code searched for a lower electronic state, with the net spin free. The atoms were held in that search, so it can miss a state that is lower only once they have moved. For the states that count it found none more than 0.03 eV lower.", "With r²SCAN, VASP also relaxed the states that are stable or nearly so in a larger supercell, of 160 atoms whose images lie 15.0 Å apart, and corrected them likewise. That changed their energies by +0.78 eV at +7, +0.29 eV at +6, +0.34 eV at +5, +0.21 eV at +4, +0.10 eV at +3, +0.04 eV at +2, −0.03 eV at +1, −0.07 eV at 0 and −0.06 eV at −1. HSE06 wasn't run in that cell, and its energies at those charges are given the same changes. A still larger cell might move a level by up to as much again, either way. Any other charge takes the change of the nearest one that was repeated.", "As the Fermi level rises through the gap, the defect's charge goes from +7 to +5, then +3, then +1, then −1. (+7/+5) lies 0.20 eV above the valence-band top and 5.26 eV below the conduction-band bottom. It takes more than one electron at once (negative U), and there the charge +4 lies 0.52 eV higher. (+3/+1) lies 2.04 eV above the valence-band top and 3.42 eV below the conduction-band bottom. It takes more than one electron at once (negative U), and there the charge +2 lies 0.31 eV higher. (+1/−1) lies 3.42 eV above the valence-band top and 2.04 eV below the conduction-band bottom. It takes more than one electron at once, but there the charge 0 lies 0.08 eV higher, so near that a negative U isn't shown.", "At a charge of −1, it has 4 Dy at 2.55 to 2.93 Å and 2 O at 2.74 to 3.05 Å, where O had 4 Dy at 2.25 to 2.34 Å and 1 O at 2.93 Å, and lies 0.7 Å off the site. At a charge of +1, it has 1 O at 1.89 Å, where O had 4 Dy at 2.25 to 2.34 Å (of which 4 Dy are now 2.63 to 3.75 Å away), and lies 1.4 Å off the site. At a charge of +3, it has 2 O at 1.83 Å, where O had 4 Dy at 2.25 to 2.34 Å (of which 4 Dy are now 2.80 to 4.60 Å away), and lies 2.2 Å off the site.", "The defect's own relaxation in HSE06 gained 0.06 eV at +7, 0.07 eV at +6, 0.04 eV at +5, 0.03 eV at +4, 0.02 eV at +3, 0.03 eV at +2, 0.01 eV at +1, 0.01 eV at 0 and 0.01 eV at −1.", "The following capture's numbers are only for information, and aren't settled, since one of its two states isn't counted as stable. At a charge of −1 the defect can capture a hole from the valence-band top, which frees 3.34 eV. The atoms then move, by 3.8 amu^½ Å in mass-weighted distance, and give 0.95 eV to phonons, so the emission peaks at 2.39 eV. Of that relaxation, 0.31 eV is the correction for the cell's size, mostly for the ions' polarisation beyond it. The motion and its forces are only those within the cell. By the forces that set off that motion, the phonons' mean energy is 48 meV, and so the Huang–Rhys factor is 20. That makes the band 0.50 eV wide at half its height in the cold, and 0.59 eV at 300 K. The two states' parabolas cross 1.5 eV up, which is the classical barrier to capture without light. Any error in HSE06's gap passes into these energies. This capture is at the level (0/−1), 3.34 eV above the valence-band top and 2.12 eV below the conduction-band bottom. That isn't among the levels above, since the state at a charge of 0 misses being stable by 0.08 eV where it comes nearest. In that state, with one unpaired electron and 63% of the atoms' spin on one As and one O, it has 1 O at 2.35 Å and 3 Dy at 2.56 to 2.69 Å, where O had 4 Dy at 2.25 to 2.34 Å (of which 1 Dy is now 3.26 Å away), and lies 1.0 Å off the site.", "That near the valence-band top, and at so high a charge, (+7/+5) may not lie in the gap at all, given the error of the correction for the cell's size. At a charge of +7 the correction for the cell's size is 5.6 eV. It takes the charge as a point, and hasn't been tested here at so high a charge, so what rests on that state is less sure than usual.", "In the study in r²SCAN, the last hole at a charge of +7 is bound hardly more deeply, if at all, than one that traps itself in the perfect crystal, which gains 0.48 eV with its self-interaction avoided. So it may belong or pass to the host, and that charge may not be stable. HSE06 often makes so wide a gap too narrow, by a few tenths of an eV or, in the widest, by over 2 eV, so levels may lie further from one edge or both than is given, and one just inside the true gap may be missed."], "on DD-RSH-CAM": ["Our DFT code then relaxed the perfect cell and nine of the defect's structures in DD-RSH-CAM, on the same lattice. The perfect cell's atoms hardly moved. The valence-band top and the gap of 6.73 eV are DD-RSH-CAM's by our DFT code for the crystal's own cell, whose atoms were relaxed likewise, but on a k-mesh and with its symmetry kept. That narrowed the gap by 0.01 eV. The 4f electrons of Dy are held in the core, so any band edge, level or trapping that they would bring is left out. DD-RSH-CAM's share of exact exchange falls from 100% at short range to 25% at long range, which is the inverse of the crystal's electronic permittivity, and is half way between at 0.3 Å.", "At each structure's end our DFT code searched for a lower electronic state, with the net spin free. The atoms were held in that search, so it can miss a state that is lower only once they have moved. For the states that count it found none more than 0.03 eV lower.", "With r²SCAN, VASP also relaxed the states that are stable or nearly so in a larger supercell, of 160 atoms whose images lie 15.0 Å apart, and corrected them likewise. That changed their energies by +0.78 eV at +7, +0.29 eV at +6, +0.34 eV at +5, +0.21 eV at +4, +0.10 eV at +3, +0.04 eV at +2, −0.03 eV at +1, −0.07 eV at 0 and −0.06 eV at −1. DD-RSH-CAM wasn't run in that cell, and its energies at those charges are given the same changes. A still larger cell might move a level by up to as much again, either way. Any other charge takes the change of the nearest one that was repeated.", "As the Fermi level rises through the gap, the defect's charge goes from +7 to +5, then +3, then +1, then −1. (+7/+5) lies 1.24 eV above the valence-band top and 5.49 eV below the conduction-band bottom. It takes more than one electron at once (negative U), and there the charge +6 lies 1.17 eV higher. (+5/+3) lies 2.89 eV above the valence-band top and 3.84 eV below the conduction-band bottom. It takes more than one electron at once (negative U), and there the charge +4 lies 0.63 eV higher. (+3/+1) lies 3.00 eV above the valence-band top and 3.72 eV below the conduction-band bottom. It takes more than one electron at once (negative U), and there the charge +2 lies 0.35 eV higher. (+1/−1) lies 4.38 eV above the valence-band top and 2.35 eV below the conduction-band bottom. It takes more than one electron at once, but there the charge 0 lies 0.10 eV higher, so near that a negative U isn't shown.", "That puts (+7/+5) 5.35 eV, (+5/+3) 3.63 eV, (+3/+1) 3.42 eV and (+1/−1) 2.04 eV below HSE06's conduction-band bottom.", "At a charge of −1, it has 4 Dy at 2.54 to 2.95 Å and 2 O at 2.73 to 3.06 Å, where O had 4 Dy at 2.25 to 2.34 Å and 1 O at 2.92 Å, and lies 0.7 Å off the site. At a charge of +3, it has 2 O at 1.80 Å, where O had 4 Dy at 2.25 to 2.34 Å (of which 4 Dy are now 2.81 to 4.63 Å away), and lies 2.2 Å off the site. At a charge of +7, it has 5 O at 1.70 to 1.92 Å, where O had 4 Dy at 2.25 to 2.34 Å (of which 4 Dy are now 2.90 to 4.55 Å away), and lies 2.3 Å off the site, and one O atom has moved 2.5 Å towards the defect's site.", "The defect's own relaxation in DD-RSH-CAM gained 0.16 eV at +7, 0.20 eV at +6, 0.11 eV at +5, 0.09 eV at +4, 0.07 eV at +3, 0.10 eV at +2, 0.03 eV at +1, 0.02 eV at 0 and 0.02 eV at −1.", "The following capture's numbers are only for information, and aren't settled, since one of its two states isn't counted as stable. At a charge of −1 the defect can capture a hole from the valence-band top, which frees 4.28 eV. The atoms then move, by 3.9 amu^½ Å in mass-weighted distance, and give 1.04 eV to phonons, so the emission peaks at 3.24 eV. Of that relaxation, 0.32 eV is the correction for the cell's size, mostly for the ions' polarisation beyond it. The motion and its forces are only those within the cell. By the forces that set off that motion, the phonons' mean energy is 49 meV, and so the Huang–Rhys factor is 21. That makes the band 0.53 eV wide at half its height in the cold, and 0.62 eV at 300 K. The two states' parabolas cross 2.5 eV up, which is the classical barrier to capture without light. Any error in DD-RSH-CAM's gap passes into these energies. This capture is at the level (0/−1), 4.28 eV above the valence-band top and 2.44 eV below the conduction-band bottom. That isn't among the levels above, since the state at a charge of 0 misses being stable by 0.10 eV where it comes nearest. In that state, with one unpaired electron and 66% of the atoms' spin on one As and one O, it has 1 O at 2.32 Å and 3 Dy at 2.56 to 2.70 Å, where O had 4 Dy at 2.25 to 2.34 Å (of which 1 Dy is now 3.28 Å away), and lies 1.0 Å off the site.", "At a charge of +7 the correction for the cell's size is 5.7 eV. It takes the charge as a point, and hasn't been tested here at so high a charge, so what rests on that state is less sure than usual.", "In the study in r²SCAN, the last hole at a charge of +7 is bound hardly more deeply, if at all, than one that traps itself in the perfect crystal, which gains 0.48 eV with its self-interaction avoided. So it may belong or pass to the host, and that charge may not be stable. In our tests on oxides of Zn, Cd or main-group metals, DD-RSH-CAM's gap was usually wider than the measured one, in nine of them by 0.7 eV on average. So this gap may be too wide, and levels may lie nearer one edge or both than is given."]}, "run_times": ["HSE06 single point, with a search for lower states, in our DFT code, 2 runs (80 atoms): 390 to 1,965 s each on 8 vCPUs (AMD EPYC, Intel Xeon).", "HSE06 relaxation, with a search for lower states, in our DFT code, 10 runs (80 atoms): 262 to 2,089 s each on 8 vCPUs (AMD EPYC, Intel Xeon).", "HSE06 band edges of the host in our DFT code (40 atoms): 62 s on 16 vCPUs (AMD EPYC).", "HSE06 relaxation of the host's own cell in our DFT code (40 atoms): 125 s on 8 vCPUs (AMD EPYC).", "HSE06 band edges of the host in our DFT code (40 atoms): 200 s on 8 vCPUs (Intel Xeon).", "DD-RSH-CAM single point, with a search for lower states, in our DFT code, 2 runs (80 atoms): 574 to 1,678 s each on 8 vCPUs (AMD EPYC, Intel Xeon).", "DD-RSH-CAM relaxation, with a search for lower states, in our DFT code, 10 runs (80 atoms): 232 to 8,407 s each on 8 vCPUs (AMD EPYC, Intel Xeon).", "DD-RSH-CAM band edges of the host in our DFT code (40 atoms): 78 s on 16 vCPUs (AMD EPYC).", "DD-RSH-CAM relaxation of the host's own cell in our DFT code (40 atoms): 244 s on 8 vCPUs (AMD EPYC).", "DD-RSH-CAM band edges of the host in our DFT code (40 atoms): 572 s on 8 vCPUs (Intel Xeon).", "HSE06 single point of a reference in our DFT code, 2 runs (2 atoms): 10 to 57 s each on 8 vCPUs (AMD EPYC).", "r²SCAN single point, with a search for lower states, in our DFT code, 6 runs (80 atoms): 56 to 92 s each on 8 vCPUs (AMD EPYC, Intel Xeon).", "r²SCAN single point of a reference in our DFT code, 2 runs (2 atoms): 6 to 9 s each on 8 vCPUs (AMD EPYC).", "G₀W₀ of the host in our DFT code (40 atoms): 27 s on 16 vCPUs (Intel Xeon).", "G₀W₀ of a doped supercell in our DFT code, 4 runs (80 atoms): 120 to 260 s each on 16 vCPUs (Intel Xeon)."]}